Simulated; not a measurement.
{"formula": "TlCaVS4", "space_group": "P2_1/m", "property": "refractive index and optical absorption", "method": {"name": "r²SCAN+rVV10 by independent particles, moved to HSE06's gap, without excitons, local fields, phonons or spin–orbit coupling", "program": "dft", "known_error": "In our tests on 54 crystals with direct gaps over 1.2 eV, it missed the refractive index measured below the gap by 3% on average, while Abbe numbers were about a quarter too high, and absorption near the edge was often only half the measured."}, "notes": ["If p, d or f levels of Tl form a band edge, spin–orbit coupling mixes them, which can brighten a weak or forbidden transition, though not one that parity forbids, and can shrink the spread between polarisations.", "The onsets share the error of HSE06's gap. We have no test on such crystals, and in our tests on other compounds of early transition metals HSE06 was usually wider than the measured gap, mostly an edge of absorption, by 0.4 to 1.0 eV.", "The remaining notes are on the crystal's structure and ground state.", "The gap in r²SCAN+rVV10 is typically 20 to 30% too narrow, by our tests."], "structure": {"cell": {"a": 6.504, "b": 6.562, "c": 8.555, "beta": 107.92}, "sites": [["Tl", "2e", 0.2289, 0.25, 0.4342], ["Ca", "2e", 0.2676, 0.25, 0.9509], ["V", "2e", 0.7106, 0.25, 0.8183], ["S", "2e", 0.9024, 0.25, 0.0697], ["S", "2e", 0.9074, 0.25, 0.6587], ["S", "4f", 0.5049, 0.0059, 0.2289]], "relaxed_in": "r²SCAN+rVV10", "starting_structure": "a calculated one from the Alexandria database"}, "values": {"refractive_index_at_long_wavelengths": 2.58, "electronic_permittivity": 6.68, "refractive_index_at_589_nm": 2.89, "refractive_index_at_589_nm_by_polarisation": {"nearly perpendicular to the bc plane": 2.84, "at 7° from c": 2.87, "along b": 2.95}, "birefringence_at_long_wavelengths": 0.03, "birefringence_at_589_nm": 0.108, "abbe_number": null, "onset_of_direct_absorption_at_1_per_μm_eV": 2.6, "onset_above_band_gap_eV": 0.32, "onset_of_direct_absorption_at_10_per_μm_eV": 2.75, "direct_absorption_at_589_nm_per_μm": 0, "efficiency_of_an_ideal_solar_cell_0.5_μm_thick_by_direct_absorption_percent": 9.4}, "ground_state": {"method": "r²SCAN+rVV10", "program": "dft", "energy_above_hull_meV_per_atom": 37, "magnetic_order": "none"}, "notes_on_the_results": {"notes": ["Every transition is moved up by 0.71 eV, which makes the least direct gap 2.31 eV, as in HSE06. The band gap in HSE06 is 2.28 eV, and without phonons nothing is absorbed between the two.", "The transition across r²SCAN+rVV10's least direct gap, at Γ, is forbidden or nearly so: its Kane energy 2|p|²/m is under 0.01 eV. The first transition at that point whose mean Kane energy is 1 eV or more lies 2.22 eV higher.", "Some polarisation reaches 1 per μm at 2.58 eV, and at 2.68 eV all of them do, a spread of 0.11 eV. The first polarisation lies at 16° from c and the last along b, 90° apart.", "Up to 9 eV, the mean ε₂, smoothed by 0.1 eV, has peaks of 9.1 at 4.4 eV and 7.5 at 6.5 eV.", "The mean index rises by 0.4371 from 656 to 486 nm, for an Abbe number of 4.3, which doesn't count, since the crystal absorbs at or near those wavelengths.", "Sunlight (AM1.5G) offers 9.3 mA/cm² above the band gap of 2.28 eV, of which a film 500 nm thick on a mirror, with no reflection at its front, absorbs 5.2. With only the radiative loss of a perfect absorber with that gap, a film's efficiency would be 9.4%."]}, "run_times": {"this_property": ["HSE06 single point with band energies (14 atoms, 30 k-points, bands at 8 k-points): 28 s on 16 vCPUs (Intel Xeon).", "r²SCAN+rVV10 single point with independent-particle optics (14 atoms, 54 k-points, 144 bands, k·p interpolation between the k-points): 65 s on 4 vCPUs (AMD EPYC).", "r²SCAN+rVV10 single point with independent-particle optics (14 atoms, 54 k-points, 1 k-point for the optics, 45 empty bands): 58 s on 4 vCPUs (Intel Xeon).", "Together these used 16 vCPU-minutes."]}}